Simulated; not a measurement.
{"formula": "Zr2Ir", "space_group": "Pnma", "property": "Bader charges", "method": {"name": "r²SCAN, with Bader's analysis of the density", "program": "our DFT code", "known_error": "In our tests on over 100 crystals, our DFT code's and VASP's mean charges of an element differed by 0.01 e in the median, and by about 0.3 e at most, in perchlorates, where our DFT code's match a calculation with all the electrons."}, "notes": ["A Bader charge is not an oxidation state: in a salt it's usually smaller, and in an alloy it also counts how the atoms share the space.", "Our own script averages the atoms' charges, and gives any maximum of the density on a bond between two like atoms of a non-metal or metalloid to those atoms.", "Electrons between the atoms, as in an electride, count as an atom's unless the density has a maximum there.", "The values leave out spin–orbit coupling."], "values": {"mean_charges_e": {"Zr": 1.45, "Ir": -2.9}, "mean_basin_volumes_Å3": {"Zr": 15.3, "Ir": 31.0}}, "structure": {"cell": {"a": 6.657, "b": 4.504, "c": 8.216}, "sites": [["Zr", "4c", 0.007, 0.25, 0.1731], ["Zr", "4c", 0.1503, 0.25, 0.5858], ["Ir", "4c", 0.2446, 0.25, 0.9144]], "relaxed_in": "r²SCAN", "starting_structure": "a calculated one from the Open Quantum Materials Database"}, "ground_state": {"method": "r²SCAN", "program": "our DFT code", "energy_above_hull_meV_per_atom": 0, "magnetic_order": "none"}, "run_times": {"this_property": ["Our DFT code, r²SCAN single point with Bader charges (12 atoms, 360 k-points): 13 s on 16 vCPUs (Intel Xeon)."]}}